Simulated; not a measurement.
{"formula": "Zn3WN4", "space_group": "Pmn2_1", "property": "elastic stiffness", "method": {"name": "r²SCAN, from the stresses under strains of about 1% with the atoms relaxed, at 0 K", "program": "dft", "known_error": "In our tests of r²SCAN on semiconductors and insulators without moments, the bulk modulus was typically 6% from the measured one (167 crystals), and the shear modulus 4%, mostly too high (57)."}, "notes": ["The constants are the independent ones, in Voigt's notation, with x along a and y in the plane of a and b.", "The first three moduli are a polycrystal's, as Hill's means of Reuss's and Voigt's bounds, and they give the sound speeds and the Debye temperature. The hydrostatic bulk modulus is a single crystal's, in the limit of zero pressure. The minimum conductivity is Cahill's estimate of what vibrations alone would carry in the same solid fully disordered, at high temperature, and isn't the crystal's.", "An elastically stable crystal can still have unstable vibrations.", "The values leave out spin–orbit coupling.", "The remaining notes are on the crystal's structure and ground state.", "The gap in r²SCAN is typically 20 to 30% too narrow, by our tests."], "structure": {"cell": {"a": 6.514, "b": 5.635, "c": 5.308}, "sites": [["Zn", "2a", 0, 0.1676, 0], ["Zn", "4b", 0.2486, 0.3324, 0.4992], ["W", "2a", 0, 0.83, 0.4999], ["N", "2a", 0, 0.1433, 0.6162], ["N", "2a", 0, 0.8292, 0.1496], ["N", "4b", 0.2366, 0.6735, 0.6158]], "relaxed_in": "r²SCAN", "starting_structure": "a calculated one from the Materials Project"}, "values": {"bulk_modulus_GPa": 162, "shear_modulus_GPa": 66.6, "young_modulus_GPa": 176, "poisson_ratio": 0.32, "elastically_stable": true, "elastic_constants_GPa": {"C11": 257, "C12": 123, "C13": 107, "C22": 253, "C23": 105, "C33": 276, "C44": 59.4, "C55": 61.6, "C66": 64.0}, "density_g_per_cm3": 7.43, "hydrostatic_bulk_modulus_GPa": 162, "bulk_modulus_bounds_GPa": [162, 162], "shear_modulus_bounds_GPa": [66.0, 67.1], "universal_anisotropy_index": 0.08, "bulk_over_shear_modulus": 2.43, "young_moduli_along_x_y_z_GPa": [184, 182, 216], "linear_compressibilities_along_x_y_z_per_TPa": [2.03, 2.11, 2.03], "longitudinal_sound_speed_km_per_s": 5.81, "transverse_sound_speed_km_per_s": 2.99, "mean_sound_speed_km_per_s": 3.35, "debye_temperature_K": 434, "minimum_lattice_thermal_conductivity_W_per_m_K": 1.2}, "ground_state": {"method": "r²SCAN", "program": "dft", "energy_above_hull_meV_per_atom": 0, "magnetic_order": "none"}, "run_times": {"this_property": ["r²SCAN relaxation in a fixed cell for the elastic constants, 7 runs (16 atoms, 96 k-points): from 14 s (2 steps) to 70 s (5 steps) on 16 vCPUs, summing to 4.1 min."]}}